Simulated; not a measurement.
{"formula": "Ba3Sr3Sb2P4", "space_group": "P-62m", "property": "band gap", "method": {"name": "HSE06, without phonons or spin–orbit coupling, but for the values that name the coupling", "program": "dft", "known_error": "In our tests on 27 semiconductors to which it gave under 1 eV, HSE06 missed the measured gap by 0.2 eV on average."}, "notes": ["The change that spin–orbit coupling makes to the gap is from HSE06 made self-consistent with it.", "In our tests on 16 gaps under 4 eV, HSE06 with the coupling was 0.2 eV narrower than measured on average, and it can be 1 eV narrower in an ionic crystal."], "values": {"band_gap_eV": 0.94, "gap_type": "indirect", "valence_top_at": "Γ", "conduction_bottom_at": "H", "least_direct_gap_eV": 1.36, "least_direct_gap_at": "A", "band_gap_with_spin_orbit_eV": 0.83, "least_direct_gap_with_spin_orbit_eV": 1.34}, "structure": {"cell": {"a": 8.475, "c": 6.476}, "sites": [["Ba", "3f", 0.3776, 0, 0], ["Sr", "3g", 0.6697, 0, 0.5], ["Sb", "2e", 0, 0, 0.2197], ["P", "4h", "1/3", "2/3", 0.3216]], "relaxed_in": "r²SCAN+rVV10", "starting_structure": "a calculated one from the Open Quantum Materials Database"}, "ground_state": {"method": "r²SCAN+rVV10", "program": "dft", "energy_above_hull_meV_per_atom": 35, "band_gap_eV": 0.6, "band_gap_with_spin_orbit_eV": 0.49, "magnetic_order": "none"}, "run_times": {"this_property": ["HSE06 single point with band energies, 2 runs (12 atoms): 18 s (12 k-points, bands at 2 k-points) and 78 s (80 k-points, bands at 5 k-points) on 16 vCPUs (AMD EPYC).", "HSE06+SOC single point with band energies (12 atoms, 12 k-points, bands at 2 k-points): 94 s on 16 vCPUs (AMD EPYC).", "Together these used 51 vCPU-minutes."]}}